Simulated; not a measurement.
{"series": "SiHI2*, on the clean faces of conductors", "what_changes": "the face", "about": "These values are gathered from the members' own records, and the series may have further members that aren't given here. A pair of members is compared in the methods that have both. The methods disagree on it if two put it in opposite orders, each by more than any stated margin, and it's otherwise too close to tell if one is within that margin. Signs are counted likewise. A percentage is null where the mean size is within the margin. Agreement between methods doesn't show that they're right.", "quantities": [{"quantity": "the energy of 2 HI(g) + SiH4(g) → SiHI2* + 2.5 H2(g), in eV", "methods_and_checks": ["Plane-wave PAW DFT. rev-vdW-DF2 made the structures and vibrations, from starts that learned potentials proposed, and r²SCAN+rVV10, optB88-vdW and RPBE are single points on those structures. optB88-vdW is close kin to rev-vdW-DF2, so their agreement shows little, and RPBE has no dispersion, so it binds large fragments too weakly. A star marks what is adsorbed. Each fragment is alone in its cell on a clean face, where a film that grows is crowded and rough. Energies are electronic, with no zero-point energy unless they say so. Against 9 binding energies of H, O and small molecules on Ru, Rh and Ir, derived from measurements, the mean absolute error was 0.33 eV (29% of the mean size) in rev-vdW-DF2, 0.49 (43%) in r²SCAN+rVV10, 0.33 (29%) in optB88-vdW and 0.29 (25%) in RPBE. In rev-vdW-DF2, all of them were too strong. RPBE's error is mostly that of NH₃ and two alkanes, which it binds too weakly or not at all. In rev-vdW-DF2, 7 differences between them of over 0.2 eV (0.61 on average) were 25% off, and 100% had the right sign. So rev-vdW-DF2 missed our pass mark (0.2 eV and 25%, with differences under 50% off and 85% right in sign). Trends between faces are barely tested. No measured case had a halogen, a precursor or a large ligand, or was on Mo or a compound."], "members": [{"member": "C49-TiSi₂(021)", "note": "It moves an atom of the slab by 1.23 Å, so it doesn't simply lie on the face as that was cut. In DFT 1 of its 4 starts didn't stay whole, and the lowest of those became SiHI* + I*, so this minimum may be a high and short-lived one, whose energy is no guide to how strongly the face binds it.", "rev-vdW-DF2": -2.74, "r²SCAN+rVV10": -2.74, "optB88-vdW": -2.65, "RPBE": -1.15}, {"member": "C54-TiSi₂(111)", "rev-vdW-DF2": -2.48, "r²SCAN+rVV10": -2.45, "optB88-vdW": -2.49, "RPBE": -1.47}, {"member": "C54-TiSi₂(131)", "note": "In DFT 3 of its 5 starts didn't stay whole, and the lowest of those became SiHI* + I*, so this minimum may be a high and short-lived one, whose energy is no guide to how strongly the face binds it.", "rev-vdW-DF2": -3.91, "r²SCAN+rVV10": -3.91, "optB88-vdW": -3.91, "RPBE": -2.61}, {"member": "CoSi(100)", "rev-vdW-DF2": -3.84, "r²SCAN+rVV10": -4.13, "optB88-vdW": -3.66, "RPBE": -2.48}, {"member": "CoSi₂(110)", "note": "In DFT 1 of its 5 starts didn't stay whole, and the lowest of those became SiHI* + I*, so this minimum may be a high and short-lived one, whose energy is no guide to how strongly the face binds it.", "rev-vdW-DF2": -2.96, "r²SCAN+rVV10": -3.18, "optB88-vdW": -2.94, "RPBE": -1.79}, {"member": "CoSi₂(111)", "note": "In DFT 2 of its 6 starts didn't stay whole, and the lowest of those became SiHI* + I*, so this minimum may be a high and short-lived one, whose energy is no guide to how strongly the face binds it.", "rev-vdW-DF2": -2.69, "r²SCAN+rVV10": -2.85, "optB88-vdW": -2.69, "RPBE": -1.65}, {"member": "CsCl-type RuSi(110)", "rev-vdW-DF2": -3.5, "r²SCAN+rVV10": -3.64, "optB88-vdW": -3.44, "RPBE": -2.15}, {"member": "HfSi(210)", "rev-vdW-DF2": -3.62, "r²SCAN+rVV10": -3.59, "optB88-vdW": -3.67, "RPBE": -2.35}, {"member": "IrSi(011)", "note": "In DFT 2 of its 5 starts didn't stay whole, and the lowest of those became SiHI* + I*, so this minimum may be a high and short-lived one, whose energy is no guide to how strongly the face binds it.", "rev-vdW-DF2": -3.46, "r²SCAN+rVV10": -3.78, "optB88-vdW": -3.38, "RPBE": -2.31}, {"member": "MnP-type RhSi(011)", "note": "In DFT 3 of its 5 starts didn't stay whole, and the lowest of those became SiHI* + I*, so this minimum may be a high and short-lived one, whose energy is no guide to how strongly the face binds it.", "rev-vdW-DF2": -3.23, "r²SCAN+rVV10": -3.42, "optB88-vdW": -3.19, "RPBE": -2.04}, {"member": "Mo(111)", "note": "In DFT 1 of its 3 starts didn't stay whole, and the lowest of those became SiH* + 2 I*, so this minimum may be a high and short-lived one, whose energy is no guide to how strongly the face binds it.", "rev-vdW-DF2": -4.31, "r²SCAN+rVV10": -4.65, "optB88-vdW": -4.32, "RPBE": -3.21}, {"member": "Mo₃Si(110)", "note": "In DFT 1 of its 5 starts didn't stay whole, and the lowest of those became SiI2* + H*, so this minimum may be a high and short-lived one, whose energy is no guide to how strongly the face binds it.", "rev-vdW-DF2": -3.33, "r²SCAN+rVV10": -3.3, "optB88-vdW": -3.33, "RPBE": -2.11}, {"member": "Mo₅Si₃(110)", "rev-vdW-DF2": -3.26, "r²SCAN+rVV10": -3.37, "optB88-vdW": -3.27, "RPBE": -2.13}, {"member": "NbSi₂(10-12)", "note": "In DFT 2 of its 5 starts didn't stay whole, and the lowest of those became SiHI* + I*, so this minimum may be a high and short-lived one, whose energy is no guide to how strongly the face binds it.", "rev-vdW-DF2": -2.64, "r²SCAN+rVV10": -2.62, "optB88-vdW": -2.62, "RPBE": -1.5}, {"member": "NiSi(010)", "note": "In DFT 2 of its 6 starts didn't stay whole, and the lowest of those became SiH* + 2 I*, so this minimum may be a high and short-lived one, whose energy is no guide to how strongly the face binds it.", "rev-vdW-DF2": -2.89, "r²SCAN+rVV10": -3.02, "optB88-vdW": -2.86, "RPBE": -1.55}, {"member": "NiSi(111)", "note": "In DFT 1 of its 5 starts didn't stay whole, and the lowest of those became SiI2* + H*, so this minimum may be a high and short-lived one, whose energy is no guide to how strongly the face binds it.", "rev-vdW-DF2": -2.79, "r²SCAN+rVV10": -2.93, "optB88-vdW": -2.8, "RPBE": -1.67}, {"member": "NiSi₂(111)", "rev-vdW-DF2": -2.48, "r²SCAN+rVV10": -2.6, "optB88-vdW": -2.58, "RPBE": -1.54}, {"member": "PtSi(011)", "rev-vdW-DF2": -2.64, "r²SCAN+rVV10": -2.86, "optB88-vdW": -2.72, "RPBE": -1.85}, {"member": "ScSi(010)", "note": "In DFT 3 of its 4 starts didn't stay whole, and the lowest of those became SiH* + 2 I*, so this minimum may be a high and short-lived one, whose energy is no guide to how strongly the face binds it.", "rev-vdW-DF2": -3.9, "r²SCAN+rVV10": -3.96, "optB88-vdW": -4.04, "RPBE": -2.8}, {"member": "TaSi₂(10-12)", "note": "In DFT 2 of its 5 starts didn't stay whole, and the lowest of those became SiHI* + I*, so this minimum may be a high and short-lived one, whose energy is no guide to how strongly the face binds it.", "rev-vdW-DF2": -2.6, "r²SCAN+rVV10": -2.61, "optB88-vdW": -2.59, "RPBE": -1.48}, {"member": "TiSi(210)", "note": "In DFT 1 of its 5 starts didn't stay whole, and the lowest of those became SiHI* + I*, so this minimum may be a high and short-lived one, whose energy is no guide to how strongly the face binds it.", "rev-vdW-DF2": -3.39, "r²SCAN+rVV10": -3.28, "optB88-vdW": -3.41, "RPBE": -2.05}, {"member": "Ti₅Si₃(0001)", "note": "It has no spin in r²SCAN+rVV10, which would make the slab a stronger magnet. Its energy includes rev-vdW-DF2's change with spin less the clean slab's, of -0.01 eV. It had the program's warning on its electronic state: unconfirmed state. In DFT 1 of its 5 starts didn't stay whole, and the lowest of those became SiH* + 2 I*, so this minimum may be a high and short-lived one, whose energy is no guide to how strongly the face binds it.", "rev-vdW-DF2": -4.45, "r²SCAN+rVV10": -4.58, "optB88-vdW": -4.39, "RPBE": -3.13}, {"member": "ZrSi₂(021)", "rev-vdW-DF2": -2.72, "r²SCAN+rVV10": -2.84, "optB88-vdW": -2.75, "RPBE": -1.69}, {"member": "hexagonal MoSi₂(10-11)", "note": "It moves an atom of the slab by 0.89 Å, so it doesn't simply lie on the face as that was cut. In DFT 1 of its 6 starts didn't stay whole, and the lowest of those became SiI2* + H*, so this minimum may be a high and short-lived one, whose energy is no guide to how strongly the face binds it.", "rev-vdW-DF2": -2.74, "r²SCAN+rVV10": -2.89, "optB88-vdW": -2.67, "RPBE": -1.4}, {"member": "tetragonal MoSi₂(110)", "note": "In DFT 1 of its 3 starts didn't stay whole, and the lowest of those became SiH* + 2 I*, so this minimum may be a high and short-lived one, whose energy is no guide to how strongly the face binds it.", "rev-vdW-DF2": -3.95, "r²SCAN+rVV10": -3.9, "optB88-vdW": -3.89, "RPBE": -2.54}, {"member": "tetragonal MoSi₂(112)", "note": "In DFT 1 of its 5 starts didn't stay whole, and the lowest of those became SiHI* + I*, so this minimum may be a high and short-lived one, whose energy is no guide to how strongly the face binds it.", "rev-vdW-DF2": -2.67, "r²SCAN+rVV10": -2.79, "optB88-vdW": -2.77, "RPBE": -1.76}, {"member": "tetragonal WSi₂(112)", "note": "In DFT 2 of its 5 starts didn't stay whole, and the lowest of those became SiI2* + H*, so this minimum may be a high and short-lived one, whose energy is no guide to how strongly the face binds it.", "rev-vdW-DF2": -2.7, "r²SCAN+rVV10": -2.84, "optB88-vdW": -2.8, "RPBE": -1.79}, {"member": "δ-Ni₂Si(100)", "note": "In DFT 1 of its 6 starts didn't stay whole, and the lowest of those became SiHI* + I*, so this minimum may be a high and short-lived one, whose energy is no guide to how strongly the face binds it.", "rev-vdW-DF2": -3.98, "r²SCAN+rVV10": -4.37, "optB88-vdW": -3.83, "RPBE": -2.77}], "agreement": {"margin": 0.05, "all methods but RPBE": {"on_each_member's_sign": {"agree": 28, "disagree": 0}, "on_each_pair's_order": {"agree": 319, "disagree": 17, "too_close_to_tell": 42}}, "all methods": {"on_each_member's_sign": {"agree": 28, "disagree": 0}, "on_each_pair's_order": {"agree": 296, "disagree": 40, "too_close_to_tell": 42}}, "r²SCAN+rVV10 against rev-vdW-DF2": {"on_each_member's_sign": {"agree": 28, "disagree": 0}, "on_each_pair's_order": {"agree": 331, "disagree": 10, "too_close_to_tell": 37}, "mean_difference": -0.115, "mean_absolute_difference_as_percent_of_the_mean_size": 4.2, "mean_absolute_difference_in_changes_between_members_as_percent_of_their_mean_size": 21.2}, "optB88-vdW against rev-vdW-DF2": {"on_each_member's_sign": {"agree": 28, "disagree": 0}, "on_each_pair's_order": {"agree": 331, "disagree": 5, "too_close_to_tell": 42}, "mean_difference": 0.0075, "mean_absolute_difference_as_percent_of_the_mean_size": 1.7, "mean_absolute_difference_in_changes_between_members_as_percent_of_their_mean_size": 12.3}, "RPBE against rev-vdW-DF2": {"on_each_member's_sign": {"agree": 28, "disagree": 0}, "on_each_pair's_order": {"agree": 306, "disagree": 28, "too_close_to_tell": 44}, "mean_difference": 1.18, "mean_absolute_difference_as_percent_of_the_mean_size": 36.6, "mean_absolute_difference_in_changes_between_members_as_percent_of_their_mean_size": 30.0}}}]}